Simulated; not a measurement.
{"formula": "MgZr3Ir4", "space_group": "R-3m", "property": "Mössbauer parameters", "of": {"nucleus": "193Ir"}, "method": {"name": "r²SCAN", "program": "dft", "known_error": "These runs use the DFT code's usual PAW data, as the ground state did."}, "notes": ["The hyperfine field rests on the calculated magnetic order, leaves out its orbital and dipolar parts, which can be as large, and isn't given as a value. It has hardly been tested at this nucleus, and may be several times off.", "Spin–orbit coupling is left out, which can move the gradients at and beside Ir. In our tests it moved some heavy elements' by next to nothing, and Bi's in Bi₂Se₃ by over half.", "The gradients are those of the magnetic state, whose order, uneven filling of the orbitals or slight distortion can give a site a gradient or an asymmetry that the structure's symmetry forbids.", "The remaining notes are on the crystal's structure and ground state.", "The magnetic orders were compared without spin–orbit coupling, which is strong on Ir, and can change which is lowest."], "caution": "Some of these results are doubtful; see the notes after them.", "structure": {"cell": {"a": 4.613, "c": 22.576}, "sites": [["Mg", "3a", 0, 0, 0], ["Zr", "3b", 0, 0, 0.5], ["Zr", "6c", 0, 0, 0.2553], ["Ir", "6c", 0, 0, 0.1286], ["Ir", "6c", 0, 0, 0.3789]], "relaxed_in": "r²SCAN", "starting_structure": "a calculated one from the Alexandria database"}, "values": {"sites": {"Ir1": {"isomer_shift_mm_per_s": 1.06, "quadrupole_splitting_mm_per_s": -0.34, "Vzz_1e21_V_per_m2": -2.19, "asymmetry": 0, "Vzz_axis": "along c (along its bonds to Mg and Zr)", "contact_hyperfine_field_T": null}, "Ir2": {"isomer_shift_mm_per_s": 1.35, "quadrupole_splitting_mm_per_s": 0.94, "Vzz_1e21_V_per_m2": 6.12, "asymmetry": 0, "Vzz_axis": "along c (towards a neighbouring Zr)", "contact_hyperfine_field_T": null}}, "mean_isomer_shift_mm_per_s": 1.21}, "ground_state": {"method": "r²SCAN", "program": "dft", "energy_above_hull_meV_per_atom": 66, "magnetic_order": "ferromagnetic", "kind_of_order_is_decided_in_this_method": false}, "notes_on_the_results": {"notes": ["The parameters are for atoms at rest. Velocities are for the γ ray of 73 keV. The splitting has the sign of eQVzz, for the ground level's tabulated quadrupole moment Q of +751 mb (Stone, IAEA, INDC(NDS)-0833, 2021). A site's number counts its element's sites in the structure's order.", "At Ir1, a coarser mesh of k-points changes the quadrupole splitting by 0.02 mm/s.", "At Ir1 the calculation gives a contact hyperfine field of +86.7 T, counted as positive along the crystal's net spin moment.", "At Ir2 the calculation gives a contact hyperfine field of +105.7 T, counted as positive along the crystal's net spin moment.", "By Löwdin's projections in the DFT code, Ir1's d orbitals hold 8.06 electrons, and dxy + dx²−y² − (dxz + dyz)/2 − dz² is −0.06, with z along the axis of Vzz; Ir2's d orbitals hold 8.16 electrons, and dxy + dx²−y² − (dxz + dyz)/2 − dz² is +0.07, with z along the axis of Vzz. These counts move charge from anions to cations, so they compare only between sites with like neighbours, and to about 0.03 electron. A positive imbalance makes Vzz more positive, but uneven p orbitals, which aren't counted, often outweigh it.", "The isomer shift is against Ir metal, from the density at the nucleus by a straight line that is fitted to the measured shifts of 7 sites. So few sites make the known error itself unsure, and five of them are complex ions, which we calculated in salts of our own choice.", "The remaining notes are on the crystal's structure and ground state.", "The magnetic order is undecided, since the lowest states are too close to rank with confidence. DFT often gives a metal weak moments that the real one lacks, so this one's may not be real."]}, "run_times": {"this_property": ["r²SCAN single point with electric field gradients (8 atoms, 2,916 k-points, spin-polarised): 74 s on 16 vCPUs (Intel Xeon).", "r²SCAN single point with electric field gradients on a coarser k-mesh as a check (8 atoms, 1,372 k-points, spin-polarised): 6.0 min on 4 vCPUs (Intel Xeon).", "r²SCAN single point (8 atoms, 864 k-points, spin-polarised): 26 s on 16 vCPUs (AMD EPYC).", "Together these used 51 vCPU-minutes."]}}